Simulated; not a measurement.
{"material": "A free film of α-PbO₂-type (Pbcn) GeO2 with (110) faces, 4 layers of cations thick, at its crystal's own lattice, with 3 × (H2O taken up) on each face of the cell", "series": ["A free film of α-PbO₂-type (Pbcn) GeO2 with (110) faces, 4 layers of cations thick, at its crystal's own lattice, with both faces ended alike. What changes is the ending.", "A free film of a compound in the phase α-PbO₂-type (Pbcn) with (110) faces, 4 layers of cations thick, at its crystal's own lattice, with 3 × (H2O taken up) on each face of the cell. What changes is the compound.", "A free film of α-PbO₂-type (Pbcn) GeO2 with (110) faces, 4 layers of cations thick, at its crystal's own lattice, with n × (H2O taken up) on each face of the cell. What changes is the number n."], "method": "Plane-wave PAW DFT in VASP 6.6.1, with static nuclei and a 600 eV cutoff, on a neutral periodic film of Ge16O38H12 with 14 Å of vacuum and a dipole correction. It was cut from the crystal's r²SCAN+rVV10 structure (indexed on a cell of 4.305, 5.324 and 4.773 Å at 90.0°, 90.0° and 90.0°), with a face of 4.773 × 6.847 Å at 90.0°. Energies are on a 3×2 k-mesh that is shifted off Γ. Levels are on a 4×2 one with Γ, which can miss a band's edge, and so are HSE06's energies, as differences from r²SCAN+rVV10's. One-shot HSE06 is HSE06's energy and levels on r²SCAN+rVV10's orbitals, without self-consistency. There is no vibrational energy, substrate or electrode. The learned potential PET-MAD, with an electrostatic term of ours, relaxed 997 arrangements of a face on 2 cuts of the crystal, with the inside held, and then 64 whole films. It also relaxed 9 starts made from the forms that like films take at another thickness or strain, in a smaller cell or in a like compound. With steps from PET-MAD, r²SCAN+rVV10 relaxed 3 structures, and this is the lowest that keeps the phase. The others ended +0.00 and +0.00 eV from it. No larger cell was searched, and no other phase unless this film or a like one fell into it. Every atom was free, with no symmetry. The other functionals' values are single points on that structure and on its crystal's. By our own marks, a film keeps its phase if at most a twentieth of its middle layers' bonds break, as few are new, and as vectors they lie within 0.35 Å of the crystal's on average. A bond that moves by over 1.2 Å counts as broken.", "known_errors": ["r²SCAN+rVV10's adsorption energies of water, with no vibrations, against 10 heats measured on oxides' powders: 39% off on average (our mark is 25%), and 10 are too large in size; the changes between them are 59% off (mark 50%), and 26 of 33 go the right way. This missed our marks.", "r²SCAN+rVV10's adsorption energies of water and ammonia, with no vibrations, against 6 from thermal desorption off single faces of TiO2 and MgO: 24% off on average (our mark is 25%), and 5 are too large in size; the changes between them are 40% off (mark 50%), and 6 of 6 go the right way. This met our marks.", "r²SCAN+rVV10's surface energies with water, against 7 measured on powders: 62% off on average (our mark is 25%), and 0 are too large in size; the changes between them are 92% off (mark 50%), and 13 of 17 go the right way. This missed our marks.", "The crystals' ionisation energies in HSE06, one-shot or self-consistent, against 9 from photoemission on oxides and GaN: 7% off on average (our mark is 10%), and 3 are too large in size; the changes between them are 71% off (mark 50%), and 24 of 27 go the right way. This missed our marks.", "A search with twice the effort, from another seed, found a lower form, by over 0.02 J/m², in 3 of 34 films with an ending or moved ions that keep their phase. The largest gain was 0.09 J/m², or 8% of their mean surface energy.", "The records give the forms so found, but a film with no such start may have missed as much.", "With hydrogen on the faces, the levels depend on which of several nearly tied arrangements is lowest. In 33 of our first 94 watered films with several forms, those within 0.1 eV of each other differed by over 0.5 eV in the vacuum's step, and by up to 1.9 eV, or 30% of an ionisation energy.", "In PBEsol, Quantum ESPRESSO's energies for each area differ from VASP's by 1.1% on average, in 82 of our bare films.", "On average over the 15 of our bare GeO2 films that had both, one-shot HSE06 differs from self-consistent HSE06 by 0.5% in the energy for each area, +0.01 eV (+0.1%) in the ionisation energy and -0.02 eV (-0.6%) in the gap."], "doubts": ["Some of these results are doubtful; see the notes after them."], "thickness_at_the_crystal's_density_nm": 1.34, "r²SCAN+rVV10_phase": "Of the 60 bonds that its middle has as cut, it has broken 0, and it has made 0 new. As vectors they lie 0.01 Å from the crystal's. The coordination there is 6.0. So it keeps its phase.", "energies": {"about": "The film's energy over that of its crystal and the gases, for the area of its two faces, so it's their mean. The cell takes up 6 H2O, as free molecules at 0 K.", "surface_energy_J_per_m2": {"r²SCAN+rVV10": -0.623, "r²SCAN": -0.665, "PBEsol": -0.785, "LDA": -1.118, "one-shot HSE06": -0.545}, "the_compound's_usual_phase": "rutile (P4₂/mnm)", "the_film's_energy_over_that_phase's_crystal_and_the_gases_meV_per_cation": {"r²SCAN+rVV10": -59.0, "r²SCAN": -60.7, "PBEsol": -102.2, "LDA": -193.7, "one-shot HSE06": -23.9}, "its_own_crystal's_part_of_that_meV_per_cation": {"r²SCAN+rVV10": 99.7, "r²SCAN": 108.8, "PBEsol": 98.0, "LDA": 91.3, "one-shot HSE06": 115.0}, "coverage": "9.18 × (H2O taken up) per nm²", "energy_of_the_change_from_the_bare_film_eV": {"for": "each (H2O taken up)", "r²SCAN+rVV10": -1.582, "r²SCAN": -1.432, "PBEsol": -1.415, "LDA": -1.803, "one-shot HSE06": -1.25, "methods_agree_on_the_sign": "yes"}}, "r²SCAN+rVV10_stress": {"about": "The film's stress beyond its crystal's, as the mean of its two faces. It's positive where a face would shrink, and x is along the cell's first axis.", "surface_stress_N_per_m": {"xx": -1.6, "yy": -0.19, "xy": 0.0}}, "levels_eV": {"the_top's_vacuum_over_the_bottom's": {"r²SCAN+rVV10": -0.01, "r²SCAN": -0.01, "PBEsol": -0.01, "LDA": -0.01}, "about_the_edges": "Against the vacuum beside each face. The film's own edges are its last filled and first empty levels, wherever in the film they lie. The crystal's edges are those of the bulk, placed by the mean potential at the middle layers' cations, so they leave out surface states and confinement.", "the_film's_own_edges": {"r²SCAN+rVV10": {"top": {"ionisation_energy": 8.0, "electron_affinity": 4.64}, "bottom": {"ionisation_energy": 8.0, "electron_affinity": 4.64}, "gap": 3.36}, "one-shot HSE06": {"top": {"ionisation_energy": 8.87, "electron_affinity": 4.32}, "bottom": {"ionisation_energy": 8.87, "electron_affinity": 4.33}, "gap": 4.55}}, "the_crystal's_edges": {"r²SCAN+rVV10": {"top": {"ionisation_energy": 7.87, "electron_affinity": 5.09}, "bottom": {"ionisation_energy": 7.88, "electron_affinity": 5.1}, "gap": 2.78}, "one-shot HSE06": {"top": {"ionisation_energy": 8.7, "electron_affinity": 4.76}, "bottom": {"ionisation_energy": 8.71, "electron_affinity": 4.77}, "gap": 3.94}}, "change_in_the_crystal's_ionisation_energy_from_the_bare_film_as_the_faces'_mean": {"r²SCAN+rVV10": -0.43, "one-shot HSE06": -0.44, "methods_agree_on_the_sign": "yes"}}, "r²SCAN+rVV10_structure": {"about": "Coordinations are Hoppe's effective ones, with their weighted bond lengths. An anion's charge is Bader's, with its hydrogens'. A face's anions are those down to 1.2 Å under its outer layer of cations.", "space_group_within_0.05_A": "P2_1", "its_cut_leaves_two_like_faces": true, "the_crystal": {"coordination": 6.0, "bond_A": 1.89, "bader_charge_e": 2.59, "anions": ["8 O on 3 cations at 1.89 Å, -1.29 e"]}, "layers_of_cations_from_the_top": {"coordination": [5.9, 6.0, 6.0, 5.9], "bond_A": [1.888, 1.89, 1.89, 1.889], "bader_charge_e": [2.58, 2.59, 2.59, 2.58]}, "spacings_between_them_A": [3.35, 3.345, 3.35], "their_changes_from_the_crystal's_percent": [0.1, -0.1, 0.1], "each_face's_anions_and_any_foreign_ones_inside": {"top": ["6 O on 3 cations at 1.89 Å, -1.30 e", "2 OH on 1 cation at 1.83 Å, -0.63 e", "2 OH on 2 cations at 1.91 Å, -0.63 e", "1 OH2 on 0 cations, +0.02 e"], "bottom": ["6 O on 3 cations at 1.89 Å, -1.30 e", "2 OH on 1 cation at 1.84 Å, -0.63 e", "2 OH on 2 cations at 1.91 Å, -0.63 e", "1 OH2 on 0 cations, +0.02 e"]}, "cell_A": [[4.773, 0.0, 0.0], [0.0, 6.847, 0.0], [0.0, 0.0, 31.0]], "fractional_positions": {"O": "0.5628 0.3795 0.7740; 0.3923 0.0143 0.7328; 0.1072 0.5075 0.7327; 0.5760 0.6868 0.6998; 0.9257 0.1881 0.6997; 0.0705 0.8240 0.6760; 0.4281 0.3233 0.6754; 0.5831 0.0031 0.6499; 0.9164 0.5035 0.6496; 0.4170 0.6399 0.6248; 0.0806 0.1393 0.6244; 0.9197 0.7912 0.5913; 0.5790 0.2909 0.5912; 0.4205 0.9277 0.5670; 0.0784 0.4277 0.5670; 0.5785 0.6075 0.5411; 0.9200 0.1074 0.5409; 0.0787 0.7442 0.5167; 0.4199 0.2440 0.5167; 0.9199 0.3966 0.4834; 0.5786 0.8964 0.4833; 0.4199 0.5332 0.4591; 0.0784 0.0332 0.4589; 0.5782 0.2130 0.4330; 0.9204 0.7129 0.4330; 0.0788 0.3497 0.4088; 0.4195 0.8494 0.4087; 0.5804 0.5013 0.3756; 0.9168 0.0007 0.3752; 0.4163 0.1371 0.3504; 0.0830 0.6375 0.3501; 0.9280 0.3173 0.3246; 0.5704 0.8166 0.3241; 0.4255 0.4525 0.3003; 0.0759 0.9539 0.3002; 0.6072 0.1331 0.2673; 0.8917 0.6267 0.2672; 0.0622 0.2624 0.2260", "H": "0.7234 0.4490 0.7626; 0.5642 0.2527 0.7599; 0.2368 0.9786 0.7511; 0.2710 0.4697 0.7509; 0.5334 0.8044 0.7179; 0.9819 0.3094 0.7167; 0.4817 0.3312 0.2833; 0.0333 0.8363 0.2821; 0.7710 0.1715 0.2491; 0.7361 0.6628 0.2489; 0.0634 0.3893 0.2401; 0.2231 0.1930 0.2374", "Ge": "0.2463 0.5690 0.6796; 0.2509 0.0687 0.6787; 0.7488 0.7574 0.6450; 0.7500 0.2583 0.6449; 0.2491 0.6720 0.5711; 0.2495 0.1720 0.5708; 0.7492 0.3630 0.5370; 0.7493 0.8630 0.5370; 0.2491 0.7776 0.4631; 0.2491 0.2775 0.4630; 0.7494 0.4686 0.4292; 0.7489 0.9686 0.4289; 0.2498 0.3823 0.3551; 0.2486 0.8831 0.3551; 0.7507 0.5718 0.3213; 0.7461 0.0715 0.3204"}}, "notes_on_the_results": {"doubts": ["Some of its molecules are on no cation, and can turn at little cost, so its levels and the vacuum's step are those of just one of many nearly tied arrangements."]}, "run_times": ["a crystal's r²SCAN+rVV10 relaxation in VASP, with steps from PET-MAD, 2 runs (6 to 12 atoms): 347 to 884 s each on 16 vCPUs (AMD EPYC).", "a search of the faces with the learned potential PET-MAD, 7 runs (48 to 66 atoms): 96 to 590 s each on 16 vCPUs (AMD EPYC, Intel Xeon).", "a film's r²SCAN+rVV10 relaxation in VASP, with steps from PET-MAD (48 atoms): 706 s on 16 vCPUs (AMD EPYC).", "a film's r²SCAN+rVV10 relaxation in VASP, with steps from PET-MAD, 3 runs (66 atoms): 1,049 to 2,080 s each on 32 vCPUs (AMD EPYC, Intel Xeon).", "relaxations with the learned potential PET-MAD, 4 runs (48 to 66 atoms): 18 to 38 s each on 8 vCPUs (AMD EPYC, Intel Xeon).", "a film's single points in VASP, in r²SCAN+rVV10, r²SCAN, PBEsol and the LDA, with Bader's charges by critic2 (66 atoms): 1,734 s on 32 vCPUs (AMD EPYC).", "a film's one-shot HSE06 single point in VASP, after one in r²SCAN+rVV10, 2 runs (48 to 66 atoms): 1,148 to 1,802 s each on 16 vCPUs (AMD EPYC).", "a crystal's single points in VASP, in r²SCAN+rVV10, r²SCAN, PBEsol and the LDA, with Bader's charges by critic2, 3 runs (6 to 12 atoms): 267 to 441 s each on 16 vCPUs (AMD EPYC).", "a crystal's one-shot HSE06 single point in VASP, after one in r²SCAN+rVV10, 3 runs (6 to 12 atoms): 287 to 1,395 s each on 16 vCPUs (AMD EPYC, Intel Xeon).", "a film's single points in VASP, in r²SCAN+rVV10, r²SCAN, PBEsol and the LDA, with Bader's charges by critic2 (48 atoms): 1,491 s on 16 vCPUs (AMD EPYC).", "a molecule's r²SCAN+rVV10 relaxation in VASP, and its single points in the other functionals (3 atoms): 457 s on 16 vCPUs (AMD EPYC)."]}